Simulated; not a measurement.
{"formula": "UPuFeRu", "space_group": "F-43m", "property": "Mössbauer parameters", "of": {"nucleus": "99Ru"}, "method": {"name": "r²SCAN", "program": "dft", "known_error": "In our tests its isomer shifts missed 11 measured ones by 0.06 mm/s on average, of a range of 1.9."}, "notes": ["The parameters are for atoms at rest. Velocities are for the γ ray of 89.4 keV.", "The hyperfine field rests on the calculated magnetic order, leaves out its orbital and dipolar parts, which can be as large, and isn't given as a value. In our tests on two oxides, with parallel spins, it was 0.9 and 2.9 times the measured one.", "The isomer shift is against Ru metal, from the density at the nucleus by a straight line that is fitted to the measured shifts of 11 sites. Four of those are complex ions, which we calculated in salts of our own choice.", "The values leave out spin–orbit coupling.", "The remaining notes are on the crystal's structure and ground state.", "r²SCAN puts the magnetic metals Cr, Fe and Co too low in energy beside many of their compounds, so one that has been made can seem unstable, most of all where that element is among its competing phases.", "A partly filled 5f shell has several states in r²SCAN, and a calculation can end in one that is up to 0.1 eV per atom above the lowest, with another gap and another ranking of the magnetic orders. In our tests, r²SCAN's volumes for metals with moments on uranium, plutonium or americium ran from 6% too small to 15% too large.", "The ground state's moments on uranium and plutonium are the spins alone, without the orbital moments that spin–orbit coupling brings. The real moments on uranium and plutonium, and their order, may be quite different, and in many such metals they vanish.", "r²SCAN can give a metal moments that are too large, or that the real one lacks, and can choose the wrong order."], "caution": "The crystal's structure or ground state is in some doubt; see the notes after the results.", "structure": {"cell": {"a": 6.444}, "sites": [["U", "4a", 0, 0, 0], ["Pu", "4c", 0.25, 0.25, 0.25], ["Fe", "4b", 0.5, 0.5, 0.5], ["Ru", "4d", 0.75, 0.75, 0.75]], "relaxed_in": "r²SCAN", "starting_structure": "a calculated one from the Alexandria database"}, "values": {"sites": {"Ru": {"isomer_shift_mm_per_s": 0.0, "quadrupole_coupling_mm_per_s": 0, "contact_hyperfine_field_T": null}}}, "ground_state": {"method": "r²SCAN", "program": "dft", "energy_above_hull_meV_per_atom": 49, "magnetic_order": "ferrimagnetic"}, "notes_on_the_results": {"notes": ["At Ru the calculation gives a contact hyperfine field of −21.9 T, counted as positive along the crystal's net spin moment.", "By Löwdin's projections, Ru's d orbitals hold 7.16 electrons. These counts move charge from anions to cations, so they compare only between sites with like neighbours, and to about 0.03 electron.", "The remaining notes are on the crystal's structure and ground state.", "DFT can miss strong correlation in the 5f bands of uranium and plutonium, so the real states at the Fermi level may be quite different.", "Spin–orbit coupling takes the ground state's density of states at the Fermi level from 0.88 to 1.06 per eV per atom. So large a change may come from a sharp peak, and is then unreliable."]}, "run_times": {"this_property": ["r²SCAN single point with electric field gradients (4 atoms, 25×25×25 k-mesh, spin-polarised): 81 s on 16 vCPUs (Intel Xeon).", "r²SCAN single point with electric field gradients (4 atoms, 18×18×18 k-mesh, spin-polarised): 2.3 min on 4 vCPUs (Intel Xeon).", "r²SCAN single point (4 atoms, 15×15×15 k-mesh, spin-polarised): 1.8 min on 4 vCPUs (Intel Xeon).", "Together these used 38 vCPU-minutes."]}}